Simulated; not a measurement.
{"material": "amorphous In₅₃Ga₂₇Zn₂₀ oxide", "family": "amorphous oxide semiconductors", "design": {"base": "In", "second": "Zn", "second_percent": 20, "third": "Ga", "third_percent": 27, "fourth": null, "fourth_percent": 0}, "nominal_atomic_percent": {"Ga": 11.25, "In": 22.08, "O": 58.33, "Zn": 8.33}, "method": "One cell of this glass, which learned potentials quenched from the melt and DFT then relaxed. One cell's values scatter about the glass's. Springs kept the hot anions from pairing. So fast a quench leaves more disorder than a real glass has, and the composition may really crystallise or unmix. VASP then calculated the cells in r²SCAN+rVV10 at one k-point, without spin. A cell counts as relaxed if no force is over 0.15 eV/Å. A learned potential proposes how the ions follow a strain or a field, and directions in which it slides are pinned. That can leave one cell's modulus a fifth too high. The moduli are Voigt's averages, an upper bound. Neighbours are counted within 1.32 times the cation's usual distance to its three nearest anions, and their means are over the cations. The mean bond length averages each kind of bond's median. The formation energy is from the elements' crystals and molecules, whose runs had their own cutoff and k-meshes, with no correction. The electrons' responses are plain r²SCAN's. The spectrum is of independent electrons on a finer mesh, with the empty bands raised by HSE06's shift. Tauc's line is fitted where α is 30,000 to 200,000 per cm, and no gap is given where it ends well below the cells' lowest transitions. The index is at 633 nm, from ε∞ in a finite field, with that spectrum's dispersion.", "check_against_measurements": {"summary": "Against measurements on dense films and bulk glasses of oxides and oxynitrides, this method's mean error, and its root-mean-square error in a change, were: density 1% low and 5% (45 cases); Young's modulus 18% low and 21% (29 cases); index 1% high and 3% (34 cases); dielectric constant κ 3% low and 37% (76 cases); Tauc gap 13% low and 23% (31 cases, and 1 with no value). Over amorphous materials of all sorts, they were 1% high and 2% for 50 bond lengths, and 1% high and 13% for 53 coordination numbers. No formation energy or thermal conductivity was compared.", "properties": {"density": {"bar": "met", "least_change_taken_as_resolved": "12%"}, "Young's modulus": {"bar": "missed, with an error in a change of 21% (23% among films), against a bar of 11% and 64% for predicting no change", "least_change_taken_as_resolved": "26%"}, "refractive index": {"bar": "missed, with an error in a change of 4.1% among films, against a bar of 3.5% and 19% for predicting no change", "least_change_taken_as_resolved": "7%"}, "dielectric constant κ": {"bar": "missed, with an error in a change of 37% (45% among films), against a bar of 15% and 90% for predicting no change", "least_change_taken_as_resolved": "57%"}, "mean bond length": {"bar": "missed, with an error in a change of 2.7% among films, against a bar of 2% and 22% for predicting no change", "least_change_taken_as_resolved": "4%"}, "mean coordination number": {"bar": "missed, with an error in a change of 13% (15% among films), against a bar of 10% and 69% for predicting no change", "least_change_taken_as_resolved": "17%"}}}, "atoms_in_the_cell": {"Ga": 11, "In": 21, "O": 56, "Zn": 8}, "density_g_per_cm3": 6.018, "youngs_modulus_gpa": 99.589, "mean_coordination": 4.875, "mean_bond_length_angstrom": 2.049, "formation_energy_ev_per_atom": -1.791, "bulk_modulus_gpa": 98.626, "shear_modulus_gpa": 37.392, "failures": [], "structure_from_the_learned_potential": {"cubic_cell_side_angstrom": 10.842, "positions_angstrom": {"Ga": [[0.373, 2.166, 4.395], [1.248, 5.419, 3.45], [0.953, 10.006, 3.784], [6.173, 4.374, 3.746], [7.606, 1.188, 7.291], [0.728, 5.991, 0.292], [6.405, 3.695, 0.475], [1.472, 0.815, 9.508], [1.503, 9.084, 0.701], [5.318, 5.433, 9.297], [7.933, 9.138, 0.401]], "In": [[5.418, 6.941, 6.106], [2.594, 3.747, 9.259], [1.724, 7.546, 5.506], [6.71, 7.528, 3.05], [2.57, 1.462, 6.853], [3.575, 8.214, 2.935], [3.649, 2.318, 3.478], [2.673, 7.506, 8.726], [10.58, 9.637, 7.327], [9.795, 7.522, 2.733], [10.44, 6.301, 8.06], [6.577, 0.561, 2.255], [7.51, 9.137, 8.135], [3.725, 5.348, 1.44], [4.9, 8.475, 0.08], [9.835, 3.272, 10.113], [10.156, 0.538, 1.426], [8.841, 10.633, 4.619], [5.363, 10.24, 5.276], [8.906, 3.593, 5.582], [9.246, 4.144, 2.392]], "O": [[3.401, 3.394, 7.321], [7.176, 0.336, 5.638], [2.054, 4.672, 0.2], [8.631, 10.799, 0.098], [6.368, 6.008, 4.548], [10.66, 3.91, 4.052], [8.54, 0.766, 2.803], [2.452, 4.039, 2.788], [6.828, 8.364, 9.948], [10.084, 5.426, 10.044], [3.072, 1.778, 1.523], [8.211, 3.461, 0.737], [2.451, 9.217, 4.439], [9.221, 7.904, 0.663], [3.743, 9.233, 9.317], [8.325, 2.483, 8.943], [8.104, 6.075, 2.222], [6.088, 1.741, 0.543], [0.345, 9.188, 2.206], [5.473, 4.223, 2.006], [0.994, 7.937, 7.41], [7.006, 5.161, 10.034], [4.884, 3.485, 4.689], [1.634, 5.451, 8.266], [6.017, 8.76, 6.82], [4.995, 0.629, 3.544], [1.272, 7.609, 10.431], [8.316, 8.732, 3.655], [7.116, 2.911, 6.729], [4.69, 3.86, 10.194], [3.245, 9.329, 1.226], [4.307, 0.476, 6.642], [7.821, 3.585, 3.828], [6.429, 9.432, 1.509], [5.052, 7.074, 1.757], [0.155, 6.83, 4.282], [0.577, 0.834, 3.123], [2.415, 5.677, 4.898], [9.275, 8.028, 7.984], [5.141, 8.408, 4.291], [1.273, 0.145, 7.801], [2.111, 2.013, 4.957], [0.827, 2.558, 9.351], [3.249, 1.377, 9.292], [10.635, 9.759, 5.202], [10.784, 5.604, 1.909], [3.499, 7.009, 6.839], [6.455, 0.32, 8.583], [10.59, 2.633, 1.172], [9.82, 1.703, 5.503], [2.309, 6.69, 2.282], [4.131, 6.573, 10.039], [9.211, 4.85, 7.195], [8.877, 10.717, 7.701], [5.781, 5.246, 7.526], [0.78, 10.647, 10.822]], "Zn": [[1.597, 2.984, 1.388], [7.632, 4.261, 8.198], [4.22, 1.703, 0.071], [7.44, 1.155, 10.056], [8.339, 6.227, 0.196], [2.695, 5.057, 6.605], [5.254, 3.437, 6.557], [4.585, 10.632, 8.406]]}}, "structure_relaxed_by_dft": {"cubic_cell_side_angstrom": 10.825, "positions_angstrom": {"Ga": [[0.378, 2.168, 4.395], [1.259, 5.411, 3.452], [0.979, 10.014, 3.785], [6.178, 4.351, 3.74], [7.529, 1.2, 7.212], [0.754, 5.998, 0.34], [6.394, 3.681, 0.464], [1.488, 0.818, 9.512], [1.507, 9.065, 0.717], [5.313, 5.452, 9.279], [7.926, 9.118, 0.398]], "In": [[5.391, 6.942, 6.081], [2.58, 3.755, 9.218], [1.717, 7.576, 5.52], [6.706, 7.507, 3.062], [2.563, 1.477, 6.862], [3.546, 8.126, 2.945], [3.626, 2.306, 3.45], [2.668, 7.506, 8.726], [10.566, 9.62, 7.348], [9.777, 7.51, 2.772], [10.427, 6.305, 8.093], [6.567, 0.558, 2.308], [7.485, 9.113, 8.114], [3.725, 5.307, 1.404], [4.891, 8.465, 0.118], [9.825, 3.268, 10.087], [10.135, 0.518, 1.43], [8.817, 10.597, 4.705], [5.294, 10.214, 5.238], [8.908, 3.614, 5.581], [9.241, 4.122, 2.393]], "O": [[3.394, 3.419, 7.289], [7.061, 0.439, 5.51], [2.049, 4.644, 0.186], [8.658, 10.76, 0.032], [6.382, 5.978, 4.565], [10.663, 3.929, 4.073], [8.545, 0.673, 2.812], [2.445, 4.027, 2.776], [6.792, 8.354, 9.934], [10.086, 5.417, 10.054], [3.069, 1.781, 1.481], [8.201, 3.48, 0.72], [2.486, 9.211, 4.433], [9.215, 7.887, 0.698], [3.711, 9.234, 9.354], [8.335, 2.457, 8.903], [8.088, 6.052, 2.242], [6.101, 1.715, 0.558], [0.345, 9.166, 2.225], [5.463, 4.191, 2.003], [0.987, 7.933, 7.426], [7.009, 5.168, 9.994], [4.872, 3.457, 4.666], [1.634, 5.444, 8.22], [5.976, 8.767, 6.81], [4.916, 0.595, 3.501], [1.252, 7.611, 10.399], [8.307, 8.672, 3.767], [7.103, 2.958, 6.711], [4.694, 3.86, 10.179], [3.249, 9.301, 1.266], [4.251, 0.426, 6.633], [7.825, 3.539, 3.818], [6.438, 9.403, 1.539], [5.042, 7.027, 1.771], [0.175, 6.814, 4.307], [0.611, 0.857, 3.101], [2.523, 5.759, 4.824], [9.26, 8.031, 8.053], [5.123, 8.36, 4.286], [1.25, 0.154, 7.802], [2.117, 2.022, 4.963], [0.823, 2.558, 9.32], [3.256, 1.401, 9.248], [10.663, 9.744, 5.216], [10.75, 5.586, 1.935], [3.488, 7.042, 6.847], [6.452, 0.317, 8.551], [10.551, 2.621, 1.176], [9.797, 1.714, 5.497], [2.261, 6.663, 2.183], [4.107, 6.564, 10.047], [9.212, 4.866, 7.198], [8.796, 10.646, 7.409], [5.752, 5.27, 7.501], [0.789, 10.635, 0.002]], "Zn": [[1.578, 2.965, 1.37], [7.625, 4.267, 8.197], [4.244, 1.694, 0.046], [7.436, 1.157, 10.032], [8.35, 6.19, 0.218], [2.711, 5.083, 6.544], [5.239, 3.478, 6.534], [4.588, 10.568, 8.383]]}}, "run_times": ["melt and quench on the learned potential PET-MAD-S 1.6 (with VASP's single points, to correct its pressure), 6 runs (96 to 101 atoms): 3,752 to 6,422 s each on 16 vCPUs (AMD EPYC).", "r²SCAN+rVV10 relaxation in VASP, 6 runs (96 to 101 atoms): 3,044 to 8,269 s each on 16 vCPUs (AMD EPYC, Intel Xeon).", "r²SCAN response to a field in VASP, 4 runs (96 to 101 atoms): 2,770 to 4,778 s each on 16 vCPUs (AMD EPYC).", "r²SCAN+rVV10 force constants in VASP, 4 runs (96 to 101 atoms): 1,711 to 2,387 s each on 16 vCPUs (AMD EPYC, Intel Xeon).", "r²SCAN+rVV10 elastic constants in VASP, 6 runs (96 to 101 atoms): 3,073 to 5,796 s each on 16 vCPUs (AMD EPYC, Intel Xeon).", "HSE06 levels in VASP, 4 runs (96 to 101 atoms): 224 to 494 s each on 16 vCPUs (AMD EPYC, Intel Xeon).", "r²SCAN optical spectrum in VASP, 4 runs (96 to 101 atoms): 1,130 to 2,651 s each on 16 vCPUs (AMD EPYC, Intel Xeon)."]}